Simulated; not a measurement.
{"formula": "Ti2Ta4C3As3", "space_group": "C2/c", "property": "plasma frequency and Fermi velocity", "method": {"name": "r²SCAN", "program": "The DFT code and BoltzTraP2 26.3.1", "known_error": "In our tests on 28 metals, its plasma frequencies missed the measured ones by 13% in the median and were mostly too high, most of all in the magnets Fe and FeSn, at 1.7 and 2.6 times the measured."}, "notes": ["BoltzTraP2 interpolated the bands from 3944 irreducible k-points. The sums over the Fermi surface are at 300 K, without spin–orbit coupling. The plasma frequency is Drude's, unscreened. All electrons are taken to have one mean free path λ, which isn't calculated. Correlations that make electrons heavier are left out."], "values": {"plasma_frequency_eV": 3.69, "rms_fermi_velocity_1e5_m_per_s": 5.75, "resistivity_times_mean_free_path_1e-16_ohm_m2": 21.4, "lowest_plasma_frequency_eV": 3.6, "highest_plasma_frequency_eV": 3.86, "resistivity_times_mean_free_path_along_best_axis_1e-16_ohm_m2": 20.1, "resistivity_times_mean_free_path_along_worst_axis_1e-16_ohm_m2": 22.3}, "structure": {"cell": {"a": 9.882, "b": 5.71, "c": 12.228, "beta": 105.64}, "sites": [["Ti", "8f", 0.0498, 0.082, 0.9041], ["Ta", "8f", 0.1147, 0.4135, 0.0951], ["Ta", "8f", 0.2199, 0.4181, 0.405], ["C", "4c", 0.25, 0.25, 0], ["C", "8f", 0.0825, 0.2471, 0.5], ["As", "4e", 0, 0.5916, 0.25], ["As", "8f", 0.1625, 0.0792, 0.2502]], "relaxed_in": "r²SCAN", "starting_structure": "a calculated one from the Open Quantum Materials Database"}, "ground_state": {"method": "r²SCAN", "program": "dft", "energy_above_hull_meV_per_atom": 0, "magnetic_order": "none"}, "notes_on_the_results": {"notes": ["The plasma frequency is 3.86 eV at 7° from the normal to the ab plane and 3.60 across that direction, with a root mean square of 3.69. On their own k-mesh, these sums have 0.22 states per eV and atom at the Fermi level.", "The resistivity times λ is 20.1 × 10⁻¹⁶ Ω m² at 2° from the normal to the ab plane, 22.1 along b and 22.3 at 2° from a, with a harmonic mean of 21.4."]}, "run_times": {"this_property": ["r²SCAN single point with band energies, 14 runs (24 atoms, 144 k-points): from 17 s (bands at 72 k-points) to 2.1 min (bands at 696 k-points) on 16 vCPUs, summing to 16 min.", "BoltzTraP2, band interpolation and Boltzmann transport, 4 runs (24 atoms): from 4 s (12 bands, 72 irreducible k-points) to 13 s (12 bands, 1,392 irreducible k-points) on 4 vCPUs (AMD EPYC), summing to 30 s.", "BoltzTraP2, band interpolation and Boltzmann transport (24 atoms, 12 bands, 3,944 irreducible k-points): 38 s on 32 vCPUs (Intel Xeon).", "Together these used 4.7 vCPU-hours."]}}